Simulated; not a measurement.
{"formula": "Na4Sn2Si3O12", "space_group": "R-3c", "property": "electric field gradients and quadrupole couplings", "method": {"name": "r²SCAN", "program": "dft", "known_error": "In our tests on 74 crystals, 83 quadrupole couplings of various elements lay typically 10% from the measured ones, and within 25% four times in five, though small ones can be far off."}, "notes": ["The gradients are for atoms at rest. Vzz is the tensor's principal value of largest size. A coupling is the size of eQVzz/h, for the isotope's tabulated quadrupole moment Q (Stone, IAEA, INDC(NDS)-0833, 2021). A site's number counts its element's sites in the structure's order.", "Spin–orbit coupling is left out, which can move the gradients at and beside Sn. In our tests it moved some heavy elements' by next to nothing, and Bi's in Bi₂Se₃ by over half.", "The remaining notes are on the crystal's structure and ground state.", "The gap in r²SCAN is typically 20 to 30% too narrow, by our tests."], "values": {"sites": {"Na1": {"Vzz_1e21_V_per_m2": -1.18, "asymmetry": 0.0, "Vzz_axis": "along c", "isotope": "23Na", "quadrupole_coupling_size_MHz": 2.98, "highest_NQR_line_MHz": 1.49}, "Na2": {"Vzz_1e21_V_per_m2": -0.96, "asymmetry": 0.11, "Vzz_axis": "at 20° to its shortest bond (to O)", "isotope": "23Na", "quadrupole_coupling_size_MHz": 2.42, "highest_NQR_line_MHz": 1.21}, "Sn": {"Vzz_1e21_V_per_m2": 3.18, "asymmetry": 0.0}, "Si": {"Vzz_1e21_V_per_m2": 0.76, "asymmetry": 0.5}, "O1": {"Vzz_1e21_V_per_m2": 7.35, "asymmetry": 0.27, "isotope": "17O", "quadrupole_coupling_size_MHz": 4.55, "highest_NQR_line_MHz": 1.35}, "O2": {"Vzz_1e21_V_per_m2": 8.47, "asymmetry": 0.24, "isotope": "17O", "quadrupole_coupling_size_MHz": 5.24, "highest_NQR_line_MHz": 1.55}}}, "structure": {"cell": {"a": 9.07, "c": 21.816}, "sites": [["Na", "6b", 0, 0, 0], ["Na", "18e", 0.3686, 0, 0.25], ["Sn", "12c", 0, 0, 0.1456], ["Si", "18e", 0.7054, 0, 0.25], ["O", "36f", 0.0203, 0.1839, 0.4157], ["O", "36f", 0.024, 0.2066, 0.689]], "relaxed_in": "r²SCAN", "starting_structure": "a calculated one from the Materials Project"}, "ground_state": {"method": "r²SCAN", "program": "dft", "energy_above_hull_meV_per_atom": 5, "magnetic_order": "none"}, "run_times": {"this_property": ["r²SCAN single point with electric field gradients (42 atoms, 80 k-points): 9 s on 16 vCPUs (AMD EPYC)."]}}